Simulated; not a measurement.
{"formula": "HgCd2S3", "space_group": "Cc", "property": "point defect", "of": {"defect": "S on Cd's site", "site": ["Cd", "4a", 0.0001, 0.25, 0.5002]}, "method": {"name": "r²SCAN+rVV10 supercell at one k-point, searched from several starting structures in PBEsol, corrected for its size, and set against HSE06's band edges", "program": "VASP 6.6.1, with our DFT code for the band edges and the permittivity, and pydefect 0.10.1 for the correction", "known_error": "This sort of defect wasn't checked systematically, but donors' levels deeper than 0.1 eV were 0.4 eV from measured ones on average, and anion vacancies' 0.6 eV; formation energies were 0.5 eV off for Schottky and Frenkel pairs, nearly all in halides, and a like calculation of neutral oxygen vacancies was 0.8 eV off."}, "notes": ["Charges from +4 to 0 were calculated, in a supercell of 48 atoms whose images lie 11.0 Å apart. There, at one mean-value k-point, away from Γ, VASP relaxed 17 defect structures with PBEsol, and then, with r²SCAN+rVV10, the best at each charge that the defect held. A relaxation stops, often at its first step in the second functional, once it is predicted to gain under 4 meV more in the first or 8 meV in the second, and that gain is counted. One that runs out of steps may have up to 50 meV left. The size correction (after Kumagai and Oba) uses a static permittivity of 11.8 to 12.6 by axis. Of two sites it is on the one that is lowest at a charge of +4, by 0.01 eV in PBEsol. Its other charges were started only there, and on another site its levels may differ.", "The remaining notes are on the crystal's structure and ground state.", "Without spin–orbit coupling, a narrow gap in r²SCAN+rVV10 of a compound of Sb, Te, Hg or Tl can be too wide as well as too narrow."], "caution": "Some of these results are doubtful; see the notes after them.", "structure": {"cell": {"a": 7.182, "b": 12.436, "c": 7.188, "beta": 109.53}, "sites": [["Hg", "4a", 0, 0.0841, 0], ["Cd", "4a", 0.0001, 0.25, 0.5002], ["Cd", "4a", 0.4985, 0.0829, 0.5002], ["S", "4a", 0.3729, 0.4159, 0.123], ["S", "4a", 0.3739, 0.2483, 0.6266], ["S", "4a", 0.3774, 0.0837, 0.1266]], "relaxed_in": "r²SCAN+rVV10", "starting_structure": "a calculated one from the Alexandria database"}, "values": {"host_band_gap_eV": 1.52, "stable_charges": [2, 1, 0], "further_charges_may_be_stable": true, "transition_levels": [{"charges": "+2/+1", "above_valence_band_eV": 0.23, "below_conduction_band_eV": 1.29}, {"charges": "+1/0", "above_valence_band_eV": 0.78, "below_conduction_band_eV": 0.74}], "formation_energy_with_fermi_level_at_valence_band_top_eV": {"+2": 0.94, "+1": 1.17, "0": 1.95}, "formation_energy_with_fermi_level_in_mid_gap_eV": 1.93, "growth_for_these_energies": {"favours_the_defect": "most", "chemical_potentials_from_elements_at_0_K_eV": {"S": 0.0, "Cd": -1.57}, "in_equilibrium_with": ["the phases into which the crystal would decompose, in its place", "elemental S", "solid HgS from the Materials Project"]}, "opposite_growth": {"chemical_potentials_from_elements_at_0_K_eV": {"S": -0.48, "Cd": -1.09}, "in_equilibrium_with": ["the phases into which the crystal would decompose, in its place", "elemental Hg", "solid CdS from the Materials Project"], "adds_to_formation_energy_eV": 0.97}, "unpaired_electrons": {"+2": 0, "+1": 1, "0": 0}, "capture_of_a_carrier": {"charge_before": 0, "captures": "hole", "zero_phonon_line_eV": 0.78, "relaxation_energy_eV": 0.45, "mean_phonon_energy_meV": 19, "huang_rhys_factor": 23.8, "classical_barrier_to_nonradiative_capture_eV": 0.06, "emission_peak_if_radiative_eV": null, "emission_width_at_300_K_eV": null}}, "ground_state": {"method": "r²SCAN+rVV10", "program": "our DFT code", "energy_above_hull_meV_per_atom": 18, "magnetic_order": "none"}, "notes_on_the_results": {"notes": ["Aligned by the mean electrostatic potential, HSE06's valence-band top lies 0.35 eV below r²SCAN+rVV10's, and its conduction-band bottom 0.28 eV above r²SCAN+rVV10's, whose gap is 0.89 eV with the supercell's settings. These values leave out spin–orbit coupling, which hardly changes the ground state's gap. Unless it is said below, a deep level stays put while those edges move, so its depth changes by that edge's shift.", "At a charge of +2, it has 3 S at 1.98 to 2.72 Å, where Cd had 4 S at 2.53 Å (of which 1 S is now 2.75 Å away), and lies 0.3 Å off the site. At a charge of +1, with one unpaired electron and 40% of the atoms' spin on one S, it has 2 S at 2.01 to 2.11 Å, where Cd had 4 S at 2.53 Å (of which 2 S are now 2.94 Å away), and lies 0.6 Å off the site. At a charge of 0, it has 2 S at 2.08 to 2.16 Å, where Cd had 4 S at 2.53 Å (of which 2 S are now 2.88 to 3.28 Å away), and lies 0.9 Å off the site.", "These energies put the crystal 18 meV per atom above its competing phases of other formulas, which is within the functional's error, so it is taken as level with them, which narrows the chemical potentials' range or fixes them.", "At a charge of 0 the defect can capture a hole from the valence-band top, which frees 0.78 eV. The atoms then move, by 7.4 amu^½ Å in mass-weighted distance, and give 0.45 eV to phonons, so the emission peaks at 0.33 eV. Of that relaxation, 0.11 eV is the correction for the cell's size, mostly for the ions' polarisation beyond it. The motion and its forces are only those within the cell. By the forces that set off that motion, the phonons' mean energy is 19 meV, and so the Huang–Rhys factor is 24. That makes the band 0.22 eV wide at half its height in the cold, and 0.37 eV at 300 K. The two states' parabolas cross 0.06 eV up, which is the classical barrier to capture without light. Any error in HSE06's gap passes into these energies. Stiff modes rule the phonons' mean energy, so the Huang–Rhys factor is a lower bound. By these energies so much of what the capture frees goes to phonons that it would hardly give light, so its peak and width are only for information. In our tests in GaN, this method's emission peaks were 0.15 to 0.9 eV too low.", "No run was made at a negative charge, since the search stops where PBEsol shows no level of the defect's own for more electrons, so such a state isn't ruled out. That near the valence-band top, and at so high a charge, (+2/+1) may not lie in the gap at all, given the error of the correction for the cell's size.", "The level (+2/+1) lies inside r²SCAN's own valence band, and would leave the gap if it moved with that edge to HSE06's. Places off the site weren't searched at a charge of +4, and so small an ion may lie lower at one. Only the nearest neighbours are listed, so longer bonds may be left out."]}, "run_times": {"this_property": ["Our DFT code, r²SCAN single point, 2 runs (12 atoms): 10 s (32 k-points) and 32 s (135 k-points) on 4 vCPUs (AMD EPYC).", "Our DFT code, r²SCAN single point with band energies (12 atoms, 84 k-points, bands at 150 k-points): 22 s on 16 vCPUs (AMD EPYC).", "Our DFT code, r²SCAN single point with band energies, 2 runs (12 atoms): 18 s (4×4×4 k-mesh, bands at 4 k-points) and 33 s (84 k-points, bands at 5 k-points) on 4 vCPUs (AMD EPYC).", "Our DFT code, HSE06 single point (12 atoms, 63 k-points): 2.4 min on 16 vCPUs (AMD EPYC).", "Our DFT code, r²SCAN DFPT Γ-point phonons, permittivity and Born charges with their ground state (12 atoms, 84 k-points, 288-point k-mesh for the density and further k-points of its own for the field's response): 5.0 min on 16 vCPUs (AMD EPYC).", "pydefect, finite-size charge corrections, 16 runs: 1 to 3 s each on 4 vCPUs (AMD EPYC), summing to 36 s.", "Its runs, timed or not, include those on the perfect crystal, and any on an element, but not those behind its hull of competing phases."]}}